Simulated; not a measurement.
{"formula": "GdAl22O34", "space_group": "P-1", "property": "refractive index and optical absorption", "method": {"name": "r²SCAN by independent particles, moved to HSE06's gap, without excitons, local fields, phonons or spin–orbit coupling", "program": "dft", "known_error": "We have no test on magnets, and in our tests on 54 other crystals with direct gaps over 1.2 eV, it missed the refractive index measured below the gap by 3% on average."}, "notes": ["But for a few atoms, the crystal's cell is nearly 2 copies of a smaller one. The smaller cell's bands and phonon branches are folded into this one's zone, so a gap may be direct, or a state or mode lie at Γ, only by that folding.", "The onsets share the error of HSE06's gap. In our tests on 150 semiconductors to which it gave 1 to 4 eV, HSE06 missed the measured gap by 0.3 eV on average, and was up to about 1 eV too narrow in ionic ones.", "The remaining notes are on the crystal's structure and ground state.", "r²SCAN can choose the wrong magnetic order, or give one to a crystal that really has none."], "caution": "Some of these results are doubtful; see the notes after them.", "values": {"refractive_index_at_long_wavelengths": 1.68, "electronic_permittivity": 2.81, "refractive_index_at_589_nm": 1.7, "refractive_index_at_589_nm_by_polarisation": {"at 19° from c": 1.67, "at 32° from b": 1.67, "at 30° from a": 1.75}, "birefringence_at_long_wavelengths": 0.089, "birefringence_at_589_nm": 0.086, "abbe_number": null, "onset_of_direct_absorption_at_1_per_μm_eV": 1.62, "onset_above_band_gap_eV": 0.13, "onset_of_direct_absorption_at_10_per_μm_eV": 8.07, "direct_absorption_at_589_nm_per_μm": 0, "efficiency_of_an_ideal_solar_cell_0.5_μm_thick_by_direct_absorption_percent": 10.6}, "structure": {"cell": {"a": 5.592, "b": 9.711, "c": 11.664, "alpha": 97.9, "beta": 103.56, "gamma": 90.2}, "sites": [["Gd", "1a", 0, 0, 0], ["Al", "1b", 0, 0, 0.5], ["Al", "1h", 0.5, 0.5, 0.5], ["Al", "2i", 0.0243, 0.674, 0.5489], ["Al", "2i", 0.104, 0.2034, 0.718], ["Al", "2i", 0.1444, 0.5485, 0.2837], ["Al", "2i", 0.1543, 0.0509, 0.2946], ["Al", "2i", 0.1704, 0.7231, 0.8505], ["Al", "2i", 0.3298, 0.775, 0.1472], ["Al", "2i", 0.3533, 0.4511, 0.7168], ["Al", "2i", 0.3553, 0.9511, 0.7165], ["Al", "2i", 0.3966, 0.2979, 0.2855], ["Al", "2i", 0.4757, 0.8241, 0.4472], ["O", "2i", 0.0444, 0.8597, 0.5983], ["O", "2i", 0.055, 0.3508, 0.6126], ["O", "2i", 0.1116, 0.7027, 0.2106], ["O", "2i", 0.1121, 0.1963, 0.2076], ["O", "2i", 0.1321, 0.0442, 0.7882], ["O", "2i", 0.1418, 0.5464, 0.7925], ["O", "2i", 0.1878, 0.907, 0.4002], ["O", "2i", 0.2112, 0.7873, 0.9991], ["O", "2i", 0.2156, 0.4037, 0.3992], ["O", "2i", 0.2845, 0.0939, 0.604], ["O", "2i", 0.312, 0.5943, 0.5985], ["O", "2i", 0.3522, 0.9566, 0.2066], ["O", "2i", 0.3621, 0.4527, 0.2158], ["O", "2i", 0.3898, 0.2979, 0.794], ["O", "2i", 0.3891, 0.7967, 0.7874], ["O", "2i", 0.4481, 0.1482, 0.3913], ["O", "2i", 0.4529, 0.6402, 0.3996]], "relaxed_in": "r²SCAN", "starting_structure": "a calculated one from the Materials Project"}, "ground_state": {"method": "r²SCAN", "program": "dft", "energy_above_hull_meV_per_atom": 62, "magnetic_order": "antiferromagnetic"}, "notes_on_the_results": {"notes": ["Every transition is moved up by 1.22 eV, which makes the least direct gap 1.54 eV, as in HSE06. The band gap in HSE06 is 1.49 eV, and without phonons nothing is absorbed between the two.", "The transition across r²SCAN's least direct gap is forbidden or nearly so: its Kane energy 2|p|²/m is under 0.01 eV. No transition at that point up to 3.0 eV higher has a mean Kane energy of 1 eV.", "Some polarisation reaches 1 per μm at 1.60 eV, but from 1.85 to 2.54 eV none does, and only at 2.79 eV do they all. The first polarisation lies at 3° from a and the last at 15° from b, 78° apart. In between, the strongest absorption falls back to 0.00 per μm, at 1.99 eV.", "Up to 9 eV, the mean ε₂, smoothed, has peaks of 0.18 at 1.7 eV and 0.44 at 3.4 eV.", "The mean index rises by 0.1072 from 656 to 486 nm, for an Abbe number of 6.5, which doesn't count, since the crystal absorbs at or near those wavelengths.", "Sunlight (AM1.5G) offers 29.5 mA/cm² above the band gap of 1.49 eV, of which a film 500 nm thick on a mirror, with no reflection at its front, absorbs 10.0. With only the radiative loss of a perfect absorber with that gap, a film's efficiency would be 10.6%. That is as uncertain as the absorption near the edge.", "The shift exceeds the gap that it corrects, so the strength of the absorption near the edge is uncertain. Where that absorption is strong, the index is uncertain too, even at long wavelengths. In a magnet one shift for all transitions is crude, and those within an ion's own shell, which colour many such crystals, are missing. r²SCAN misplaces the f levels of Gd, so the transitions from or to them are unreliable.", "A weaker band lies below the main absorption, and the onset at 1 per μm may be either's.", "The remaining notes are on the crystal's structure and ground state.", "In r²SCAN, a gap as narrow as this crystal's is often half the real one, or less."]}, "run_times": {"this_property": ["HSE06 single point with band energies (114 atoms, 4 k-points, bands at 2 k-points, spin-polarised): 2.6 min on 32 vCPUs (AMD EPYC).", "r²SCAN single point with independent-particle optics (114 atoms, 48 k-points, 310 empty bands, spin-polarised): 3.8 h on 32 vCPUs (AMD EPYC).", "r²SCAN single point with independent-particle optics (114 atoms, 48 k-points, 1 k-point for the optics, 150 empty bands, spin-polarised): 19 min on 16 vCPUs (AMD EPYC).", "Together these used 128 vCPU-hours."]}}